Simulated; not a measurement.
{"formula": "Sc3Mg2Rh", "space_group": "Cmmm", "property": "electric field gradients and quadrupole couplings", "method": {"name": "r²SCAN", "program": "dft", "known_error": "In our tests on 74 crystals, 83 quadrupole couplings of various elements lay typically 10% from the measured ones, and within 25% four times in five, though small ones can be far off."}, "notes": ["The gradients are for atoms at rest. Vzz is the tensor's principal value of largest size. A coupling is the size of eQVzz/h, for the isotope's tabulated quadrupole moment Q (Stone, IAEA, INDC(NDS)-0833, 2021). A site's number counts its element's sites in the structure's order."], "caution": "Some of these results are doubtful; see the notes after them.", "structure": {"cell": {"a": 4.749, "b": 14.179, "c": 7.394}, "sites": [["Sc", "4k", 0, 0, 0.2756], ["Sc", "8n", 0, 0.3245, 0.2873], ["Mg", "2b", 0.5, 0, 0], ["Mg", "2c", 0.5, 0, 0.5], ["Mg", "4i", 0, 0.1658, 0], ["Rh", "4j", 0, 0.1594, 0.5]], "relaxed_in": "r²SCAN", "starting_structure": "a calculated one from the Alexandria database"}, "values": {"sites": {"Sc1": {"Vzz_1e21_V_per_m2": 1.91, "asymmetry": 0.75, "Vzz_axis": "along a", "isotope": "45Sc", "quadrupole_coupling_size_MHz": 10.1, "highest_NQR_line_MHz": 2.04}, "Sc2": {"Vzz_1e21_V_per_m2": 1.4, "asymmetry": 0.66, "Vzz_axis": "towards a neighbouring Mg", "isotope": "45Sc", "quadrupole_coupling_size_MHz": 7.45, "highest_NQR_line_MHz": 1.52}, "Mg1": {"Vzz_1e21_V_per_m2": -0.53, "asymmetry": 0.57, "isotope": "25Mg", "quadrupole_coupling_size_MHz": 2.53, "highest_NQR_line_MHz": 0.719}, "Mg2": {"Vzz_1e21_V_per_m2": 0.24, "asymmetry": 0.38, "isotope": "25Mg", "quadrupole_coupling_size_MHz": 1.16, "highest_NQR_line_MHz": 0.339}, "Mg3": {"Vzz_1e21_V_per_m2": 0.49, "asymmetry": 0.09, "isotope": "25Mg", "quadrupole_coupling_size_MHz": 2.36, "highest_NQR_line_MHz": 0.707}, "Rh": {"Vzz_1e21_V_per_m2": 2.04, "asymmetry": 0.31}}}, "ground_state": {"method": "r²SCAN", "program": "dft", "energy_above_hull_meV_per_atom": 11, "magnetic_order": "none"}, "notes_on_the_results": {"notes": ["At Mg1, Mg2, Mg3 and Rh, a coarser mesh of k-points may change the gradient by up to a quarter, or by 0.04 × 10²¹ V/m² where it is small."]}, "run_times": {"this_property": ["r²SCAN single point with electric field gradients, 2 runs (12 atoms): 11 s (384 k-points) and 18 s (750 k-points) on 16 vCPUs (AMD EPYC)."]}}